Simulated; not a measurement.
{"formula": "Ba2V4Te3O18", "space_group": "C2/c", "property": "the gap and the moments in a hybrid functional", "method": {"name": "a hybrid functional, starting from the crystal as relaxed in r²SCAN", "program": "dft", "settings": {"hybrid": "r2SCAN0"}, "run_in": "r²SCAN0", "as_run": ["The DFT code calculated the crystal as relaxed in r²SCAN, with no atom moved, in r²SCAN0, which has 25% exact exchange at every range, with the rest of exchange and correlation from r²SCAN."], "in_general": "Bands and any moments are made self-consistent in the hybrid from the ground state's magnetic order, with atoms held and without spin–orbit coupling. The less a crystal screens, the more exact exchange it needs. In our tests against 125 nonmagnetic solids' measured gaps, HSE06 was mostly nearer where PBE0 gave under 5 eV, which averaged 0.5 too wide. PBE0 was nearer above. Beyond 6.5 eV both fell short. The DFT code gives the levels and the moments, and our own scripts find the band edges among them."}, "notes": ["The DFT code calculated the crystal as relaxed in r²SCAN, with no atom moved, in r²SCAN0, which has 25% exact exchange at every range, with the rest of exchange and correlation from r²SCAN."], "values": {"band_gap_by_r²SCAN0_in_eV": 5.16}, "structure": {"cell": {"a": 19.897, "b": 5.672, "c": 14.824, "beta": 99.09}, "sites": [["Ba", "8f", 0.1648, 0.0761, 0.2937], ["V", "8f", 0.0169, 0.1014, 0.101], ["V", "8f", 0.2264, 0.0269, 0.0881], ["Te", "4e", 0, 0.635, 0.25], ["Te", "8f", 0.1102, 0.3965, 0.9681], ["O", "8f", 0.0264, 0.1814, 0.9822], ["O", "8f", 0.0442, 0.1438, 0.6848], ["O", "8f", 0.054, 0.2205, 0.3764], ["O", "8f", 0.0793, 0.278, 0.1483], ["O", "8f", 0.0909, 0.3157, 0.843], ["O", "8f", 0.167, 0.1209, 0.9872], ["O", "8f", 0.1962, 0.1863, 0.6443], ["O", "8f", 0.1942, 0.4258, 0.4359], ["O", "8f", 0.2371, 0.252, 0.1593]], "relaxed_in": "r²SCAN", "starting_structure": "a measured one from the Crystallography Open Database"}, "notes_on_the_results": {"notes": ["Band gap (r²SCAN0): 5.16 eV, indirect, from the zone-boundary point k = (0.5, 0.5, 0) to a point near k = (0, 0.14, 0). The least direct gap is 5.21 eV, at the zone-boundary point k = (0.5, 0.5, 0). r²SCAN's own gap is 3.20 eV, and its least direct gap is 3.23 eV. Here k is in the reciprocal axes of the conventional cell."]}, "run_times": {"this_calculation": ["r²SCAN0 single point with band energies (54 atoms, 10 k-points, bands at 5 k-points): 79 s on 32 vCPUs (AMD EPYC)."]}}